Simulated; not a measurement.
{"formula": "ZnSb2F8", "space_group": "C2/m", "property": "large polarons", "method": {"name": "r²SCAN+rVV10, by Fröhlich's model and Feynman's solution of it, from the band masses, the Born charges and the vibrations at Γ, with the response to a field in r²SCAN", "program": "dft", "known_error": "In our tests on six simple semiconductors and halides, the electrons' coupling lay within 20% of the value that follows from measurements in five (listed by Devreese, arXiv:cond-mat/0004497) and was half of it in CuCl (whose measured phonon we took from memory), and holes, edges of d or f bands and compounds of Pb, Bi or Po weren't tested."}, "notes": ["Spin–orbit coupling is left out. Where an edge is made of the levels of Sb, other than s levels, it can change that carrier's mass severalfold, and the other values change with the mass.", "Masses are in electron masses, at the polar phonons' energy from each band edge, and α is the Fröhlich coupling. The model leaves out short-range forces, which can trap a carrier whatever its α.", "Here k is in the reciprocal vectors of the cell that is given.", "The remaining notes are on the crystal's structure and ground state.", "The gap of a halide in r²SCAN+rVV10 is typically 25 to 35% too narrow, by our tests."], "caution": "Some of these results are doubtful; see the notes after them.", "structure": {"cell": {"a": 9.212, "b": 6.92, "c": 5.092, "beta": 107.15}, "sites": [["Zn", "2a", 0, 0, 0], ["Sb", "4i", 0.337, 0, 0.688], ["F", "4i", 0.1293, 0, 0.7305], ["F", "4i", 0.3919, 0, 0.0964], ["F", "8j", 0.142, 0.1985, 0.229]], "relaxed_in": "r²SCAN+rVV10", "starting_structure": "a calculated one from the Alexandria database"}, "values": {"electron_frohlich_coupling": 5.09, "electron_polaron_binding_meV": 258, "electron_polaron_mass_m_e": null, "hole_frohlich_coupling": 6.6, "hole_polaron_binding_meV": null, "hole_polaron_mass_m_e": null, "mean_longitudinal_polar_phonon_meV": 47}, "ground_state": {"method": "r²SCAN+rVV10", "program": "dft", "energy_above_hull_meV_per_atom": 24, "magnetic_order": "none"}, "notes_on_the_results": {"notes": ["ε∞ is 2.83 and ε₀ is 12.5, and 1/ε∞ − 1/ε₀, as a mean over directions, is 0.266. The longitudinal polar modes that screen most lie between 20 and 72 meV. One mean stands for them only roughly.", "Electrons, at a point near k = (0.05, 0.54, −0.01): the conductivity mass is 1.0, and α uses ⟨√m⟩² = 1.2. Summed over the polar modes, α is 5.09, and with a mean phonon of 47 meV the length √(ħ/2mω) is 8.2 Å. The polaron is bound by 258 meV, and its mass is 7.0. With the band's anisotropy, the coupling is taken to add to the polaron's mass as α = 5.96 would in a round band. By direction and band, the masses run from about 0.63 to 3.9 or more, so one mass stands for them only roughly. The polaron's mass counts as no value, since at so strong a coupling it rises steeply with any error in α, and the carrier may trap itself.", "Holes, at a point near k = (0.27, 0.46, −0.25): the conductivity mass is 1.7, and α uses ⟨√m⟩² = 2.0. Summed over the polar modes, α is 6.60, and with a mean phonon of 47 meV the length √(ħ/2mω) is 6.3 Å. The polaron is bound by 352 meV, and its mass is 58. With the band's anisotropy, the coupling is taken to add to the polaron's mass as α = 8.10 would in a round band. By direction and band, the masses run from about 0.82 to 4.0 or more, so one mass stands for them only roughly. The polaron's binding and mass count as no value, since so strongly coupled a carrier may well trap itself and hop, which a large polaron's model doesn't describe."]}, "run_times": {"this_property": ["r²SCAN+rVV10 finite-difference Γ-point phonons with their ground state (11 atoms, 60 k-points): 28 s on 16 vCPUs (AMD EPYC).", "r²SCAN DFPT permittivity and Born charges with their ground state (11 atoms, 60 k-points, further k-points of its own for the field's response): 11 s on 16 vCPUs (AMD EPYC).", "r²SCAN+rVV10 single point with band energies, 2 runs (11 atoms, 60 k-points, bands at 393 k-points): 12 to 15 s each on 16 vCPUs (AMD EPYC).", "r²SCAN+rVV10 single point with band energies, 2 runs (11 atoms, 60 k-points, bands at 1 k-point): 9 to 10 s each on 4 vCPUs (Intel Xeon).", "Together these used 19 vCPU-minutes."]}}